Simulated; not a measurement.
{"formula": "Ti3Mo2Ir", "space_group": "Cmmm", "property": "Mössbauer parameters", "of": {"nucleus": "193Ir"}, "method": {"name": "r²SCAN", "program": "dft", "known_error": "These runs use's own PAW data, which differ from the ground state's."}, "notes": ["Spin–orbit coupling is left out, which can move the gradients at and beside Ir. In our tests it moved some heavy elements' by next to nothing, and Bi's in Bi₂Se₃ by over half."], "values": {"sites": {"Ir": {"isomer_shift_mm_per_s": 1.45, "quadrupole_splitting_mm_per_s": 3.01, "Vzz_1e21_V_per_m2": 19.4, "asymmetry": 0.2, "Vzz_axis": "along c"}}}, "structure": {"cell": {"a": 4.476, "b": 13.285, "c": 3.085}, "sites": [["Ti", "2a", 0, 0, 0], ["Ti", "4i", 0, 0.3338, 0], ["Mo", "4j", 0, 0.1665, 0.5], ["Ir", "2c", 0.5, 0, 0.5]], "relaxed_in": "r²SCAN", "starting_structure": "a calculated one from the Alexandria database"}, "ground_state": {"method": "r²SCAN", "program": "dft", "energy_above_hull_meV_per_atom": 49, "magnetic_order": "none"}, "notes_on_the_results": {"notes": ["The parameters are for atoms at rest. Velocities are for the γ ray of 73 keV. The splitting has the sign of eQVzz, for the ground level's tabulated quadrupole moment Q of +751 mb (Stone, IAEA, INDC(NDS)-0833, 2021).", "By Löwdin's projections in the DFT code, Ir's d orbitals hold 7.97 electrons, and dxy + dx²−y² − (dxz + dyz)/2 − dz² is +0.04, with z along the axis of Vzz. These counts move charge from anions to cations, so they compare only between sites with like neighbours, and to about 0.03 electron. A positive imbalance makes Vzz more positive, but uneven p orbitals, which aren't counted, often outweigh it.", "The isomer shift is against Ir metal, from the density at the nucleus by a straight line that is fitted to the measured shifts of 7 sites. So few sites make the known error itself unsure, and five of them are complex ions, which we calculated in salts of our own choice."]}, "run_times": {"this_property": ["r²SCAN single point with electric field gradients (6 atoms, 4,160 k-points): 2.7 min on 4 vCPUs (Intel Xeon).", "r²SCAN single point with electric field gradients on a coarser k-mesh as a check (6 atoms, 2,112 k-points): 31 s on 4 vCPUs (Intel Xeon).", "r²SCAN single point (6 atoms, 936 k-points): 20 s on 4 vCPUs (AMD EPYC).", "Together these used 14 vCPU-minutes."]}}